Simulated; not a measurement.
{"subject": "Diffusion of one Y adatom on Cu(100)", "series": ["Adatoms on Cu(100), in which the adatom changes", "Y adatoms on metals' fcc (100) faces, in which the substrate's metal changes"], "substrate": "The cell has Cu₈₀ and one adatom, in 10.07 × 10.07 Å at 90°, and is 22.6 Å high. It was cut from the fcc crystal (a = 3.561 Å in r²SCAN+rVV10), with close-packed rows along x, and its lowest 32 atoms are held. The clean slab was relaxed in each semilocal method, also from one random shake, which found nothing lower by over 0.02 eV. No other reconstruction was tried, whatever the real face does.", "method": {"r²SCAN+rVV10": "Plane-wave PAW in the DFT code, with a cutoff of 450 eV (the middle of a smooth one), 3 × 3 k-points centred on Γ, Gaussian smearing of 0.15 eV extrapolated to zero, and a dipole correction. Sites and saddles were run without spin, unless a test of each found a lower magnetic state. Each site and saddle is converged to 0.03 eV/Å on DFT's own forces, and each saddle's DFT curvature along its path is negative or nearly zero, unless a doubt says otherwise. Forces had an SCF tolerance of 1e-6 eV an atom, which is looser than the default. Each energy had the default, and the program's search for lower electronic states.", "PBEsol": "Converged in the same way at its own lattice constant (+0.1%), with a cutoff of 420 eV. Its points began at r²SCAN+rVV10's, and it had no search of its own for other sites or paths.", "RPBE": "Converged in the same way at its own lattice constant (+3.2%), with a cutoff of 420 eV. Its points began at r²SCAN+rVV10's, and it had no search of its own for other sites or paths.", "search": "The learned potential PET-MAD-S v1.6.0, corrected to this case's 11 r²SCAN+rVV10 points, proposed the structures. From 5 unlike places it found 1 site and traced 1 path between sites, and 2 exchanges with one surface atom, of which DFT followed the lowest if it came within about 0.6 eV of the hops. Every energy here is DFT's, but which sites a saddle joins, and the stability of each point in other directions, rest on that corrected potential. An exchange that DFT didn't follow can still end far below the adatom's lowest site.", "left_out": "The energies have no zero-point or thermal part, and no spin–orbit coupling. The cell is neutral, and the surface has no defects but those named."}, "known_errors": ["Against 87 measured barriers on flat faces, mostly of metals, r²SCAN+rVV10's median error is 26% (0.08 eV), more often too high than too low, which misses our mark of 20%. Between cases that share an adatom or a substrate and differ by over 0.1 eV, it has the right order in 169 of 186 pairs, with a mean error of 47% of the mean difference. The measurements have errors too, and those of different laboratories sometimes differ severalfold. On the 67 that all three have, the median errors are 25% in r²SCAN+rVV10, 26% in PBEsol and 19% in RPBE.", "Against 26 measured adsorption energies of metal atoms, nearly all on metals, r²SCAN+rVV10's median error is 26% (0.53 eV; always guessing the measured median gives 15%), and it binds too strongly in 21. That misses our mark of 10%.", "A harder search from other starts, begun on another potential, was made for 24 random cases of this sort. It changed none of 31 barriers by over 0.03 eV, and 2 more had a value in only one of the searches. Rearranged structures are only met by chance, and it met one over 0.1 eV below the usual search's lowest in 1 of those cases. In one its lowest site was 1.6 eV (20%) higher.", "In 15 random cases on flat metals, two more layers with a finer k-mesh and more vacuum changed barriers by a mean of 0.01 eV (2% of their mean size) and at most 0.03 eV, and adsorption energies by a mean of 0.04 eV (1% or less of their mean size) and at most 0.14 eV. In 1 case the larger cell gave no barrier. In one more the two cells' lowest sites were unlike structures, 2.8 eV apart.", "In 11 random cases on flat metals, a wider cell changed barriers by a mean of 0.01 eV (3% of their mean size) and at most 0.07 eV, and adsorption energies by a mean of 0.04 eV (1% of their mean size) and at most 0.11 eV. In one more the two cells' lowest sites were unlike structures, 1.1 eV apart."], "meanings": "An adsorption energy is from the clean slab and the free atom, and is negative where the atom binds. A barrier for hopping is the highest saddle on the lowest route that was found from the adatom's lowest site to a copy of it, less that site's energy. A structure counts as rearranged, and not as a site, if an atom of the slab has left its place, or if the adatom lies over 2 Å below where it would touch the slab from above (by covalent radii).", "energies_eV": {"barrier for hopping, in the easiest direction": {"r²SCAN+rVV10": 0.273, "PBEsol": 0.298, "RPBE": 0.269}, "adsorption energy": {"r²SCAN+rVV10": -4.35, "PBEsol": -4.628, "RPBE": -3.485}}, "agreement_between_methods": ["The barrier for hopping spans 0.029 eV among these 3 methods, or 10% of their mean size.", "The adsorption energy spans 1.143 eV among these 3 methods, or 28% of their mean size.", "They agree on the sign of each energy that more than one of them gives."], "rates_per_second": {"about": "At 25, 100, 250 and 400 °C, for crossing one copy of that saddle from the site that its barrier counts from, by transition-state theory with no tunnelling or recrossing. Every method takes r²SCAN+rVV10's prefactors, which treat the adatom alone, on a held slab, as a quantum harmonic oscillator. The prefactors haven't been checked against measurements, and an error of 0.1 eV in a barrier changes a rate 49-fold at 25 °C and 5.6-fold at 400 °C.", "hopping, in the easiest direction": {"prefactor": "1.8e12, 1.8e12, 1.8e12, 1.8e12 (from vibrations of 2.2, 2.2 and 4.8 THz at the site, and 2.6 and 5.0 THz across the saddle)", "r²SCAN+rVV10": "4.4e7, 3.7e8, 4.3e9, 1.6e10", "PBEsol": "1.7e7, 1.7e8, 2.5e9, 1.1e10", "RPBE": "5.2e7, 4.2e8, 4.7e9, 1.8e10", "fastest_over_slowest": "3.1, 2.5, 1.9, 1.6"}}, "routes_in_r²SCAN+rVV10": {"barrier for hopping, in the easiest direction": "Routes of this height span the whole plane. On the corrected potential one of them has 1 move, of 2.5 Å, and advances by (2.5, 0.0) Å."}, "sites_and_saddles_in_r²SCAN+rVV10": {"lowest site": {"place": "a fourfold hollow", "nearest_neighbours_A": "2 Cu at 2.68, 2 Cu at 2.69", "height_over_the_clean_slab's_outermost_atom_A": 1.98, "most_displaced_atom_of_the_slab": "Cu, by 0.03 Å", "adatom's_Bader_charge_e": 1.38, "adatom's_Hirshfeld_moment_muB": 0.0, "change_in_the_work_function_eV": -1.29, "atoms_around_the_adatom_A": "Y 0.00 0.00 0.00; Cu 1.28 1.27 -1.98; Cu -1.28 1.27 -1.98; Cu 1.27 -1.29 -1.98; Cu -1.28 -1.29 -1.98; Cu 0.00 -0.01 -3.73"}, "saddle of the hop": {"energy_over_the_lowest_site_eV": 0.273, "place": "a bridge", "nearest_neighbours_A": "2 Cu at 2.51", "height_over_the_clean_slab's_outermost_atom_A": 1.96, "most_displaced_atom_of_the_slab": "Cu, by 0.18 Å", "adatom's_Bader_charge_e": 1.39, "adatom's_Hirshfeld_moment_muB": 0.0, "change_in_the_work_function_eV": -1.25, "adatom's_rough_share_of_the_motion_along_the_path": 0.97, "atoms_around_the_adatom_A": "Y 0.00 0.00 0.00; Cu -1.36 0.00 -2.11; Cu 1.36 0.00 -2.11; Cu -1.24 -2.45 -1.88; Cu -1.24 2.45 -1.88; Cu 1.25 -2.45 -1.88; Cu 1.25 2.45 -1.88; Cu 0.00 -1.28 -3.74; Cu 0.00 1.28 -3.74"}}, "clean_surface": {"work_function_eV": {"r²SCAN+rVV10": 4.6, "PBEsol": 4.63, "RPBE": 4.31}, "top_layer's_d_band_centre_from_the_Fermi_level_eV": {"r²SCAN+rVV10": {"Cu": -2.51}}}, "free_atom": {"moment_muB": {"r²SCAN+rVV10": 1.0, "PBEsol": 1.0, "RPBE": 1.0}}, "run_times": ["r²SCAN+rVV10 relaxation of a bulk metal in the DFT code (1 atoms): 8 s on 8 vCPUs (AMD EPYC).", "r²SCAN+rVV10 relaxation of a clean slab (80 atoms): 375 s on 16 vCPUs (AMD EPYC).", "search for sites and paths on the learned potential PET-MAD-S v1.6.0 (81 atoms): 134 s on 8 vCPUs (Intel Xeon).", "r²SCAN+rVV10 single points that steer the search in the DFT code, 3 runs (81 atoms): 16 to 23 s each on one H100.", "search for sites and paths on the learned potential PET-MAD-S v1.6.0, corrected to the DFT points so far, 2 runs (81 atoms): 285 to 329 s each on 8 vCPUs (Intel Xeon).", "r²SCAN+rVV10 points that settle a minimum, and its search for lower states, in the DFT code (81 atoms): 75 s on one H100.", "r²SCAN+rVV10 points that settle a saddle, and its search for lower states, in the DFT code (81 atoms): 53 s on one H100.", "r²SCAN+rVV10 single point of a clean slab, with the search for lower states, in the DFT code (80 atoms): 395 s on 16 vCPUs (AMD EPYC).", "r²SCAN+rVV10 states of a free atom in the DFT code (1 atoms): 132 s on 8 vCPUs (Intel Xeon).", "r²SCAN+rVV10 single points for the adatom's vibrations in the DFT code, 2 runs (81 atoms): 22 to 23 s each on one H100.", "PBEsol relaxation of a bulk metal in the DFT code (1 atoms): 7 s on 8 vCPUs (AMD EPYC).", "PBEsol relaxation of a clean slab, 2 runs (80 atoms): 21 to 191 s each on 16 vCPUs (AMD EPYC).", "PBEsol single point of a clean slab, with the search for lower states, in the DFT code (80 atoms): 195 s on 16 vCPUs (AMD EPYC).", "PBEsol states of a free atom in the DFT code (1 atoms): 35 s on 8 vCPUs (Intel Xeon).", "PBEsol points that settle a minimum, and its search for lower states, in the DFT code (81 atoms): 41 s on one H100.", "PBEsol points that settle a saddle, and its search for lower states, in the DFT code (81 atoms): 43 s on one H100.", "RPBE relaxation of a bulk metal in the DFT code (1 atoms): 6 s on 8 vCPUs (AMD EPYC).", "RPBE relaxation of a clean slab, 2 runs (80 atoms): 19 to 221 s each on 16 vCPUs (AMD EPYC).", "RPBE single point of a clean slab, with the search for lower states, in the DFT code (80 atoms): 235 s on 16 vCPUs (AMD EPYC).", "RPBE states of a free atom in the DFT code (1 atoms): 20 s on 8 vCPUs (AMD EPYC).", "RPBE points that settle a minimum, and its search for lower states, in the DFT code (81 atoms): 56 s on one H100.", "RPBE points that settle a saddle, and its search for lower states, in the DFT code (81 atoms): 53 s on one H100."]}